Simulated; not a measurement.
{"formula": "BPO4", "space_group": "I-4", "property": "band gap", "method": {"name": "HSE06, without phonons or spin–orbit coupling, but for the values that name the coupling", "program": "dft"}, "notes": ["Coordinates of k are in the reciprocal axes of the conventional cell."], "structure": {"cell": {"a": 4.352, "c": 6.659}, "sites": [["B", "2a", 0, 0, 0], ["P", "2c", 0, 0.5, 0.25], ["O", "8g", 0.1387, 0.2414, 0.1231]], "relaxed_in": "r²SCAN", "starting_structure": "a measured one from the Crystallography Open Database"}, "values": {"band_gap_eV": 9.52, "gap_type": "indirect", "valence_top_at": "zone-boundary point k = (0, 0, 1)", "conduction_bottom_at": "Γ", "least_direct_gap_eV": 9.75, "least_direct_gap_at": "Γ", "band_gap_with_spin_orbit_eV": 9.52}, "ground_state": {"method": "r²SCAN", "program": "dft", "energy_above_hull_meV_per_atom": 0, "band_gap_eV": 8.26, "magnetic_order": "none"}, "notes_on_the_results": {"notes": ["Spin–orbit coupling doesn't change the gap in r²SCAN on this structure, and so is taken not to change HSE06's."], "on_the_method": {"known_error": "In our tests on 19 crystals other than halides to which it gave over 6 eV, HSE06 missed the measured gap, mostly an edge of absorption, by 0.65 eV on average, and was usually too narrow."}}, "run_times": {"this_property": ["HSE06 single point with band energies (6 atoms, 75 k-points, bands at 4 k-points): 9 s on 16 vCPUs (Intel Xeon).", "r²SCAN+SOC single point with band energies (6 atoms, 144 k-points, with a search for the band edges): 16 s on 16 vCPUs (Intel Xeon).", "Together these used 6.7 vCPU-minutes.", "Of these, the runs added for a study of the band edges with spin–orbit coupling used 4.3 vCPU-minutes."]}}